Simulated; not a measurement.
{"formula": "BaZn(SeO3)2", "space_group": "P2_1/c", "property": "lattice thermal conductivity", "of": {"temperature_K": 300}, "method": {"name": "the phonons' Boltzmann equation with three-phonon, four-phonon and isotope scattering, and wave-like tunnelling between branches, on forces from r²SCAN", "program": "The DFT code, phono3py 4.13 and FourPhonon 1.3, with our own scripts for the force constants", "known_error": "In our test of r²SCAN near 300 K on 7 crystals with such strongly damped phonons, it was typically a factor of 1.4 from the measured value, and mostly too low."}, "notes": ["The crystal is taken as perfectly ordered, and any mixing of its elements on one kind of site, as in a solid solution, would usually lower the conductivity, and greatly if their masses differ widely.", "The conductivity is a mean over directions, for the perfect lattice as it is at 0 K, whether or not that survives to this temperature.", "The force constants were fitted to the forces in 70 randomly displaced supercells, with Born charges found by perturbation theory with r²SCAN.", "The strongest bonds set the cubic forces' share, which says little of a loosely held atom.", "The carriers' medians are weighted by the heat that each mode carries, and that of the free path needn't be the product of the other two. These medians follow whichever modes still carry the heat, so more scattering can raise them.", "Branches are counted from the lowest at each wavevector.", "The phonons' mesh has 105 wavevectors, and a listed mode's share of the heat is that of all its equivalent wavevectors together. The modes nearest Γ also stand for the longer waves that the mesh misses, so their shares, and those of the lowest frequencies, depend on the mesh. The four-phonon rates are sampled at random, so the lifetime and share of a mode that is scattered mostly that way can be far off.", "Tunnelling between branches is in the conductivity, and is left out of the shares of the heat and of the medians.", "An element's sites are numbered in the order in which the structure lists them.", "Wavevectors q are in the reciprocal axes of the conventional cell.", "The remaining notes are on the crystal's structure and ground state.", "The gap in r²SCAN is typically 20 to 30% too narrow, by our tests."], "caution": "Some of these results are doubtful; see the notes after them.", "structure": {"cell": {"a": 5.552, "b": 16.6, "c": 8.53, "beta": 123.26}, "sites": [["Ba", "4e", 0.0237, 0.2186, 0.1482], ["Zn", "4e", 0.2616, 0.0806, 0.9044], ["Se", "4e", 0.2852, 0.5661, 0.1701], ["Se", "4e", 0.4508, 0.6326, 0.8362], ["O", "4e", 0.0849, 0.6491, 0.6904], ["O", "4e", 0.1079, 0.6533, 0.1036], ["O", "4e", 0.191, 0.5298, 0.3184], ["O", "4e", 0.3667, 0.0928, 0.1638], ["O", "4e", 0.4548, 0.2179, 0.5408], ["O", "4e", 0.4563, 0.1521, 0.8225]], "relaxed_in": "r²SCAN", "starting_structure": "a calculated one from the Materials Project"}, "values": {"conductivity_W_per_m_K": 0.68, "conductivity_by_axis_W_per_m_K": {"a": 0.82, "b": 0.5, "c": 0.76}, "principal_conductivities_W_per_m_K": [0.5, 0.73, 0.82], "isotopically_pure_conductivity_W_per_m_K": 0.68, "conductivity_in_100_nm_grains_W_per_m_K": 0.64, "conductivity_by_axis_within_one_100_nm_grain_W_per_m_K": {"a": 0.78, "b": 0.47, "c": 0.7}, "frequency_below_which_heat_is_carried_in_100_nm_grains_cm-1": {"50%": 37, "90%": 183}, "percent_of_heat_by_the_lowest_three_branches_in_100_nm_grains": 49, "lattice_thermal_diffusivity_mm2_per_s": 0.34, "isochoric_heat_capacity_MJ_per_m3_K": 1.98, "heat_carriers": {"median_free_path_nm": 6.0, "median_speed_km_per_s": 1.5, "median_lifetime_ps": 3.5, "percent_of_heat_capacity_that_carries_half_the_heat": 0.79}, "frequency_below_which_heat_is_carried_cm-1": {"50%": 33, "90%": 169}, "percent_of_heat_by_frequency_cm-1": {"0 to 50": 69, "50 to 100": 14, "100 to 150": 5, "150 to 200": 3, "200 to 250": 1, "250 to 300": 2, "300 to 350": 0, "350 to 400": 1, "400 to 450": 0, "over 450": 5}, "percent_of_heat_by_branch": {"1": 21, "2": 25, "3": 7, "4": 9, "5": 5, "6": 4, "7 to 120": 30}, "modes_that_carry_the_most_heat": [{"branch": 2, "at": "q = (0, 0, 1/5)", "equivalent_wavevectors": 2, "frequency_cm-1": 20, "speed_km_per_s": 2.2, "lifetime_ps": 16, "percent_of_heat": 4.8}, {"branch": 2, "at": "q = (1/7, 0, −1/5)", "equivalent_wavevectors": 2, "frequency_cm-1": 20, "speed_km_per_s": 2.1, "lifetime_ps": 14, "percent_of_heat": 4.0}, {"branch": 1, "at": "q = (0, 1/3, 0)", "equivalent_wavevectors": 2, "frequency_cm-1": 11, "speed_km_per_s": 1.5, "lifetime_ps": 29, "percent_of_heat": 3.3}, {"branch": 2, "at": "q = (0, 1/3, 0)", "equivalent_wavevectors": 2, "frequency_cm-1": 12, "speed_km_per_s": 1.7, "lifetime_ps": 22, "percent_of_heat": 3.2}, {"branch": 1, "at": "q = (1/7, 0, −1/5)", "equivalent_wavevectors": 2, "frequency_cm-1": 18, "speed_km_per_s": 2.0, "lifetime_ps": 11, "percent_of_heat": 2.8}, {"branch": 2, "at": "q = (0, 1/3, 1/5)", "equivalent_wavevectors": 4, "frequency_cm-1": 23, "speed_km_per_s": 1.8, "lifetime_ps": 8.0, "percent_of_heat": 2.7}, {"branch": 2, "at": "q = (1/7, 1/3, −1/5)", "equivalent_wavevectors": 4, "frequency_cm-1": 23, "speed_km_per_s": 1.8, "lifetime_ps": 7.2, "percent_of_heat": 2.5}, {"branch": 1, "at": "q = (0, 1/3, 1/5)", "equivalent_wavevectors": 4, "frequency_cm-1": 19, "speed_km_per_s": 1.7, "lifetime_ps": 7.8, "percent_of_heat": 2.5}], "heat_capacity_weighted_anharmonic_linewidth_percent_of_frequency": 6.7, "that_linewidth_without_four_phonon_scattering_percent": 3.9, "cubic_forces_at_classical_thermal_displacements_percent_of_harmonic": 17, "four_phonon_percent_of_heat_carrying_phonons_scattering": 33, "tunnelling_percent_of_conductivity": 46}, "ground_state": {"method": "r²SCAN", "program": "dft", "energy_above_hull_meV_per_atom": 0, "magnetic_order": "none"}, "notes_on_the_results": {"notes": ["The direction of the lowest principal value lies along b.", "The conductivity would be 31% higher without four-phonon scattering, and unchanged in the relaxation-time approximation.", "Our own correction for the longest sound waves, which phono3py's mesh samples poorly, gives 10% of the conductivity.", "The grains' walls are taken to scatter every phonon. The conductivity in grains includes 0.32 W/(m K) of tunnelling, which was calculated again with the walls' scattering added to the modes' widths. The values by axis within one grain include tunnelling.", "Tunnelling isn't calculated again for the mean values without four-phonon scattering and with one isotope of each element, but is held at 0.32 W/(m K).", "By the fitted force constants, the lowest optical mode at Γ is 23 cm⁻¹, with 33% of its kinetic energy on Ba, 30% on Se (20% on Se2 and 11% on Se1), 20% on O and 17% on Zn; and the lowest mode of the waves that double the cell, at q = (0, 1/2, 0), is 16 cm⁻¹, moving the atoms mostly along a, with 32% of its kinetic energy on Se (18% on Se2 and 14% on Se1), 32% on Ba, 21% on O and 15% on Zn. Under 40 cm⁻¹ the fit can be off by tens of cm⁻¹, and can hide a weak instability. A mode can be low because its atoms are heavy, so these shares needn't show which atom is held most loosely.", "At 300 K its phonons are strongly damped. Heat then also shifts their frequencies, which is left out, and can change the value by a third or more.", "A separate calculation of its harmonic spectrum, by frozen waves, found no imaginary mode at its own wavevectors.", "The remaining notes are on the crystal's structure and ground state.", "Learned potentials relaxed some other structures of this formula and put them higher, and DFT didn't calculate them, so one may still be lower."]}, "run_times": {"this_property": ["Drawing of randomly displaced supercells: 7 s on 4 vCPUs (AMD EPYC).", "r²SCAN single point, 74 runs: from 14 s (120 atoms, 2 k-points) to 54 s (200 atoms, 3 k-points) on 16 vCPUs, summing to 33 min.", "r²SCAN DFPT permittivity and Born charges with their ground state (40 atoms, 16 k-points, further k-points of its own for the field's response): 46 s on 16 vCPUs (AMD EPYC).", "phono3py and FourPhonon, phonon Boltzmann transport with three-phonon scattering and randomly sampled four-phonon processes, after a fit of force constants to given forces (40 atoms, 105 three-phonon q-points): 14 min on 16 vCPUs (AMD EPYC).", "Together these used 13 vCPU-hours."]}}